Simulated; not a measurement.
{"formula": "TmAu3", "space_group": "Pmmn", "property": "electric field gradients and quadrupole couplings", "method": {"name": "r²SCAN", "program": "our DFT code", "known_error": "These runs use's own PAW data, which differ from the ground state's."}, "notes": ["The gradients are for atoms at rest. Vzz is the tensor's principal value of largest size. A coupling is the size of eQVzz/h, for the isotope's tabulated quadrupole moment Q (Stone, IAEA, INDC(NDS)-0833, 2021). A site's number counts its element's sites in the structure's order.", "Spin–orbit coupling is left out, which can move the gradients at and beside Au. In our tests it moved some heavy elements' by next to nothing, and Bi's in Bi₂Se₃ by over half.", "In our tests on five metals of lanthanides with 4f in the core, each relaxed in both codes, our DFT code's and VASP's gradients at atoms other than the lanthanide and Pt differed by up to a quarter, and small ones and their asymmetries by more.", "Any hyperfine field from the 4f moments of Tm is left out.", "The remaining notes are on the crystal's structure and ground state.", "Tm is calculated as trivalent, with its 4f electrons held in the core, so their moment and levels are left out. Its PAW file is pslibrary's, regenerated with an added f projector that was set by agreement with VASP.", "The ground state's values with spin–orbit coupling are our DFT code's without it, plus the changes that VASP finds in r²SCAN, since our DFT code can't add it with our PAW files that hold 4f electrons in the core."], "caution": "Some of these results are doubtful; see the notes after them.", "structure": {"origin_choice": 2, "cell": {"a": 4.966, "b": 6.07, "c": 5.083}, "sites": [["Tm", "2a", 0.25, 0.25, 0.1557], ["Au", "2b", 0.25, 0.75, 0.1633], ["Au", "4e", 0.25, 0.5054, 0.6614]], "relaxed_in": "r²SCAN", "starting_structure": "a calculated one from the Materials Project"}, "values": {"sites": {"Tm": {"Vzz_1e21_V_per_m2": null}, "Au1": {"Vzz_1e21_V_per_m2": -12.2, "asymmetry": 0.53, "Vzz_axis": "along c", "isotope": "197Au", "quadrupole_coupling_size_MHz": 161, "highest_NQR_line_MHz": 84.1}, "Au2": {"Vzz_1e21_V_per_m2": 2.45, "asymmetry": 0.55, "Vzz_axis": "at 40° to its shortest bond (to Au)", "isotope": "197Au", "quadrupole_coupling_size_MHz": 32.3, "highest_NQR_line_MHz": 17.0}}}, "ground_state": {"method": "r²SCAN", "program": "our DFT code", "energy_above_hull_meV_per_atom": 0, "magnetic_order_without_4f_moments": "none"}, "notes_on_the_results": {"notes": ["In 10²¹ V/m², Vzz comes out as +2.92 (asymmetry 0.99) at Tm. That isn't given as a value, since the 4f electrons are frozen as a round shell, which leaves out their own gradient.", "By Löwdin's projections in our DFT code, Au1's d orbitals hold 9.66 electrons, and dxy + dx²−y² − (dxz + dyz)/2 − dz² is −0.01, with z along the axis of Vzz; Au2's d orbitals hold 9.66 electrons, and dxy + dx²−y² − (dxz + dyz)/2 − dz² is −0.01, with z along the axis of Vzz. These counts move charge from anions to cations, so they compare only between sites with like neighbours, and to about 0.03 electron. A positive imbalance makes Vzz more positive, but uneven p orbitals, which aren't counted, often outweigh it.", "The gradient at Au1 and Au2 is less sure than the known error says. Those of linear gold(I) were 11 to 38% too small, and those of square-planar gold(III) up to 1.9 mm/s off, most of all where the measured one is near zero.", "Where the asymmetry is near 1, Vzz's sign and axis say little.", "The remaining notes are on the crystal's structure and ground state.", "Learned potentials relaxed some other structures of this formula and put them higher, and DFT didn't calculate them, so one may still be lower."]}, "run_times": {"this_property": ["Our DFT code, r²SCAN single point with electric field gradients (8 atoms, 2,592 k-points): 2.5 min on 4 vCPUs (Intel Xeon).", "Our DFT code, r²SCAN single point with electric field gradients on a coarser k-mesh as a check (8 atoms, 1,260 k-points): 2.3 min on 4 vCPUs (Intel Xeon).", "Our DFT code, r²SCAN single point (8 atoms, 588 k-points): 35 s on 4 vCPUs (AMD EPYC).", "Together these used 22 vCPU-minutes."]}}